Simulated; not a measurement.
{"formula": "Cs2RbPaF8", "space_group": "I-4m2", "property": "refractive index and optical absorption", "method": {"name": "r²SCAN by independent particles, moved to HSE06's gap, without excitons, local fields, phonons or spin–orbit coupling", "program": "dft", "known_error": "In our tests on 54 crystals with direct gaps over 1.2 eV, it missed the refractive index measured below the gap by 3% on average, while Abbe numbers were about a quarter too high, and absorption near the edge was often only half the measured."}, "notes": ["If p, d or f levels of Pa form a band edge, spin–orbit coupling mixes them, which can brighten a weak or forbidden transition, though not one that parity forbids. r²SCAN misplaces the f levels of Pa, so the transitions from or to them are unreliable.", "The onsets share the error of HSE06's gap. In our three tests on gaps that end in an empty f level, HSE06 without spin–orbit coupling lay 0 to 1.1 eV above the measured optical gap.", "Coordinates of k are in the reciprocal axes of the conventional cell.", "The remaining notes are on the crystal's structure and ground state.", "Few compounds of Pa have been made, so a missing competing phase is likelier than usual.", "Where empty 5f levels set the gap, that in r²SCAN can be far narrower than a hybrid functional's, and we haven't tested it against measurement.", "With spin–orbit coupling a gap in r²SCAN is usually too narrow, so it needn't be nearer the real one than the gap without."], "caution": "Some of these results are doubtful; see the notes after them.", "structure": {"cell": {"a": 6.458, "c": 12.291}, "sites": [["Cs", "2a", 0, 0, 0], ["Cs", "2c", 0, 0.5, 0.25], ["Rb", "2b", 0, 0, 0.5], ["Pa", "2d", 0, 0.5, 0.75], ["F", "16j", 0.1955, 0.2992, 0.6457]], "relaxed_in": "r²SCAN", "starting_structure": "a calculated one from the Alexandria database"}, "values": {"refractive_index_at_long_wavelengths": 1.5, "electronic_permittivity": 2.24, "refractive_index_at_589_nm": 1.51, "birefringence_at_long_wavelengths": 0.0, "birefringence_at_589_nm": 0.0, "abbe_number": 65, "onset_of_direct_absorption_at_1_per_μm_eV": 6.78, "onset_above_band_gap_eV": 0.03, "onset_of_direct_absorption_at_10_per_μm_eV": 6.97, "direct_absorption_at_589_nm_per_μm": 0, "efficiency_of_an_ideal_solar_cell_0.5_μm_thick_by_direct_absorption_percent": 0.0}, "ground_state": {"method": "r²SCAN", "program": "dft", "energy_above_hull_meV_per_atom": 7, "magnetic_order": "none"}, "notes_on_the_results": {"notes": ["Every transition is moved up by 1.67 eV, which makes the least direct gap 6.76 eV, as in HSE06. That is also its band gap, to within 0.02 eV.", "The transition across r²SCAN's least direct gap, at the zone-boundary point k = (0.5, 0.5, 0), is forbidden or nearly so: its Kane energy 2|p|²/m is under 0.01 eV. The first transition at that point whose mean Kane energy is 1 eV or more lies 2.00 eV higher.", "The polarisations' onsets lie close together: their spread, from where one reaches 1 per μm to where all do, is 0.01 eV.", "Up to 14 eV, the mean ε₂, smoothed by 0.1 eV, has 5 peaks, of which the lowest in energy and the most prominent are 2.2 at 7.4 eV, 1.9 at 8.8 eV, 1.9 at 10.3 eV and 2.2 at 12.4 eV.", "Spin–orbit coupling, which is left out, narrows the least direct gap by 0.21 eV, and may move the onsets by as much."]}, "run_times": {"this_property": ["HSE06 single point with band energies (12 atoms, 3×3×3 k-mesh, bands at 7 k-points): 41 s on 16 vCPUs (AMD EPYC).", "r²SCAN single point with independent-particle optics (12 atoms, 75 k-points, 109 bands, k·p interpolation between the k-points): 1.7 min on 4 vCPUs (Intel Xeon).", "r²SCAN single point with independent-particle optics (12 atoms, 75 k-points, 1 k-point for the optics, 41 empty bands): 26 s on 4 vCPUs (Intel Xeon).", "Together these used 19 vCPU-minutes."]}}